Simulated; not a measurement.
{"series": "recombinative desorption, as the reaction changes (crystal: In₀.₅Ga₀.₅As; face: (110); cover of the other sites: none; site: two bonded surface atoms)", "what_changes": "the reaction", "about": "These values are gathered from the members' own records, and the series may have further members that aren't given here. A pair of members is compared in the methods that have both. The methods disagree on it if two put it in opposite orders, each by more than any stated margin, and it's otherwise too close to tell if one is within that margin. Signs are counted likewise. A percentage is null where the mean size is within the margin. Agreement between methods doesn't show that they're right.", "quantities": [{"quantity": "the barrier from the lowest earlier minimum on the surface to the saddle, in eV", "methods_and_checks": ["Plane-wave PAW DFT on slabs in the DFT code, with no zero-point terms. A learned potential proposed the structures, r²SCAN+rVV10 converged them, and any other method is a single point on those. This sort of step missed our check against measurements. Against 6 measured barriers to the desorption of H₂ from Si, Ge and diamond, and of HCl and HBr from Ge, with zero-point terms added and the lowest of our mechanisms for each, r²SCAN+rVV10 was off by 0.33 eV on average (15% of their mean size), and too high in 4. On the same structures the error was 0.34 eV (15%) in HSE06-D3(BJ), 0.43 eV (19%) in rev-vdW-DF2, 0.49 eV (21%) in RPBE. Of 8 differences over 0.3 eV between those cases, r²SCAN+rVV10 had the right sign in 8, and was off by 0.63 eV (39%) on average. Most of the references rest on desorption peaks with an assumed prefactor, and are uncertain by about 15%. The largest misses, on diamond, are each for one mechanism. RPBE has no dispersion term, so can put a state that dispersion binds, as it does a large adsorbed molecule, far too high. The methods' agreement is therefore also counted without it."], "members": [{"member": "CH₃* + H* → CH₄(g), at two bonded surface atoms (Ga–CH₃ and As–H)", "note": "Its own record lists a doubt.", "r²SCAN+rVV10": 1.49, "HSE06-D3(BJ)": 1.57, "rev-vdW-DF2": 1.4, "RPBE": 1.42, "ωB97M-V": 1.77}, {"member": "H* + H* → H₂(g), at two bonded surface atoms (Ga–H and As–H)", "note": "Its own record lists a doubt.", "r²SCAN+rVV10": 1.31, "HSE06-D3(BJ)": 1.39, "rev-vdW-DF2": 1.21, "RPBE": 1.19, "ωB97M-V": 1.58}], "agreement": {"margin": 0.03, "all methods but RPBE": {"on_each_member's_sign": {"agree": 2, "disagree": 0}, "on_each_pair's_order": {"agree": 1, "disagree": 0}}, "all methods": {"on_each_member's_sign": {"agree": 2, "disagree": 0}, "on_each_pair's_order": {"agree": 1, "disagree": 0}}, "HSE06-D3(BJ) against r²SCAN+rVV10": {"on_each_member's_sign": {"agree": 2, "disagree": 0}, "on_each_pair's_order": {"agree": 1, "disagree": 0}, "mean_difference": 0.08, "mean_absolute_difference_as_percent_of_the_mean_size": 5.7, "mean_absolute_difference_in_changes_between_members_as_percent_of_their_mean_size": 0.0}, "rev-vdW-DF2 against r²SCAN+rVV10": {"on_each_member's_sign": {"agree": 2, "disagree": 0}, "on_each_pair's_order": {"agree": 1, "disagree": 0}, "mean_difference": -0.095, "mean_absolute_difference_as_percent_of_the_mean_size": 6.8, "mean_absolute_difference_in_changes_between_members_as_percent_of_their_mean_size": 5.6}, "ωB97M-V against r²SCAN+rVV10": {"on_each_member's_sign": {"agree": 2, "disagree": 0}, "on_each_pair's_order": {"agree": 1, "disagree": 0}, "mean_difference": 0.275, "mean_absolute_difference_as_percent_of_the_mean_size": 19.6, "mean_absolute_difference_in_changes_between_members_as_percent_of_their_mean_size": 5.6}, "RPBE against r²SCAN+rVV10": {"on_each_member's_sign": {"agree": 2, "disagree": 0}, "on_each_pair's_order": {"agree": 1, "disagree": 0}, "mean_difference": -0.095, "mean_absolute_difference_as_percent_of_the_mean_size": 6.8, "mean_absolute_difference_in_changes_between_members_as_percent_of_their_mean_size": 27.8}}}, {"quantity": "the largest rise on the whole way from the reactants to the products, any desorption included, in eV", "methods_and_checks": ["Plane-wave PAW DFT on slabs in the DFT code, with no zero-point terms. A learned potential proposed the structures, r²SCAN+rVV10 converged them, and any other method is a single point on those. This sort of step missed our check against measurements. Against 6 measured barriers to the desorption of H₂ from Si, Ge and diamond, and of HCl and HBr from Ge, with zero-point terms added and the lowest of our mechanisms for each, r²SCAN+rVV10 was off by 0.33 eV on average (15% of their mean size), and too high in 4. On the same structures the error was 0.34 eV (15%) in HSE06-D3(BJ), 0.43 eV (19%) in rev-vdW-DF2, 0.49 eV (21%) in RPBE. Of 8 differences over 0.3 eV between those cases, r²SCAN+rVV10 had the right sign in 8, and was off by 0.63 eV (39%) on average. Most of the references rest on desorption peaks with an assumed prefactor, and are uncertain by about 15%. The largest misses, on diamond, are each for one mechanism. RPBE has no dispersion term, so can put a state that dispersion binds, as it does a large adsorbed molecule, far too high. The methods' agreement is therefore also counted without it."], "members": [{"member": "CH₃* + H* → CH₄(g), at two bonded surface atoms (Ga–CH₃ and As–H)", "note": "Its own record lists a doubt.", "r²SCAN+rVV10": 1.49, "HSE06-D3(BJ)": 1.57, "rev-vdW-DF2": 1.4, "RPBE": 1.42, "ωB97M-V": 1.77}, {"member": "H* + H* → H₂(g), at two bonded surface atoms (Ga–H and As–H)", "note": "Its own record lists a doubt.", "r²SCAN+rVV10": 1.31, "HSE06-D3(BJ)": 1.39, "rev-vdW-DF2": 1.21, "RPBE": 1.19, "ωB97M-V": 1.58}], "agreement": {"margin": 0.03, "all methods but RPBE": {"on_each_member's_sign": {"agree": 2, "disagree": 0}, "on_each_pair's_order": {"agree": 1, "disagree": 0}}, "all methods": {"on_each_member's_sign": {"agree": 2, "disagree": 0}, "on_each_pair's_order": {"agree": 1, "disagree": 0}}, "HSE06-D3(BJ) against r²SCAN+rVV10": {"on_each_member's_sign": {"agree": 2, "disagree": 0}, "on_each_pair's_order": {"agree": 1, "disagree": 0}, "mean_difference": 0.08, "mean_absolute_difference_as_percent_of_the_mean_size": 5.7, "mean_absolute_difference_in_changes_between_members_as_percent_of_their_mean_size": 0.0}, "rev-vdW-DF2 against r²SCAN+rVV10": {"on_each_member's_sign": {"agree": 2, "disagree": 0}, "on_each_pair's_order": {"agree": 1, "disagree": 0}, "mean_difference": -0.095, "mean_absolute_difference_as_percent_of_the_mean_size": 6.8, "mean_absolute_difference_in_changes_between_members_as_percent_of_their_mean_size": 5.6}, "ωB97M-V against r²SCAN+rVV10": {"on_each_member's_sign": {"agree": 2, "disagree": 0}, "on_each_pair's_order": {"agree": 1, "disagree": 0}, "mean_difference": 0.275, "mean_absolute_difference_as_percent_of_the_mean_size": 19.6, "mean_absolute_difference_in_changes_between_members_as_percent_of_their_mean_size": 5.6}, "RPBE against r²SCAN+rVV10": {"on_each_member's_sign": {"agree": 2, "disagree": 0}, "on_each_pair's_order": {"agree": 1, "disagree": 0}, "mean_difference": -0.095, "mean_absolute_difference_as_percent_of_the_mean_size": 6.8, "mean_absolute_difference_in_changes_between_members_as_percent_of_their_mean_size": 27.8}}}, {"quantity": "the reaction energy, in eV", "methods_and_checks": ["Plane-wave PAW DFT on slabs in the DFT code, with no zero-point terms. A learned potential proposed the structures, r²SCAN+rVV10 converged them, and any other method is a single point on those. This sort of step missed our check against measurements. Against 6 measured barriers to the desorption of H₂ from Si, Ge and diamond, and of HCl and HBr from Ge, with zero-point terms added and the lowest of our mechanisms for each, r²SCAN+rVV10 was off by 0.33 eV on average (15% of their mean size), and too high in 4. On the same structures the error was 0.34 eV (15%) in HSE06-D3(BJ), 0.43 eV (19%) in rev-vdW-DF2, 0.49 eV (21%) in RPBE. Of 8 differences over 0.3 eV between those cases, r²SCAN+rVV10 had the right sign in 8, and was off by 0.63 eV (39%) on average. Most of the references rest on desorption peaks with an assumed prefactor, and are uncertain by about 15%. The largest misses, on diamond, are each for one mechanism. RPBE has no dispersion term, so can put a state that dispersion binds, as it does a large adsorbed molecule, far too high. The methods' agreement is therefore also counted without it."], "members": [{"member": "CH₃* + H* → CH₄(g), at two bonded surface atoms (Ga–CH₃ and As–H)", "note": "Its own record lists a doubt.", "r²SCAN+rVV10": -0.22, "HSE06-D3(BJ)": -0.16, "rev-vdW-DF2": -0.35, "RPBE": -0.74, "ωB97M-V": -0.17}, {"member": "H* + H* → H₂(g), at two bonded surface atoms (Ga–H and As–H)", "note": "Its own record lists a doubt.", "r²SCAN+rVV10": 0.08, "HSE06-D3(BJ)": 0.13, "rev-vdW-DF2": -0.08, "RPBE": -0.25, "ωB97M-V": 0.13}], "agreement": {"margin": 0.03, "all methods but RPBE": {"on_each_member's_sign": {"agree": 1, "disagree": 1}, "on_each_pair's_order": {"agree": 1, "disagree": 0}}, "all methods": {"on_each_member's_sign": {"agree": 1, "disagree": 1}, "on_each_pair's_order": {"agree": 1, "disagree": 0}}, "HSE06-D3(BJ) against r²SCAN+rVV10": {"on_each_member's_sign": {"agree": 2, "disagree": 0}, "on_each_pair's_order": {"agree": 1, "disagree": 0}, "mean_difference": 0.055, "mean_absolute_difference_as_percent_of_the_mean_size": 36.7, "mean_absolute_difference_in_changes_between_members_as_percent_of_their_mean_size": 3.3}, "rev-vdW-DF2 against r²SCAN+rVV10": {"on_each_member's_sign": {"agree": 1, "disagree": 1}, "on_each_pair's_order": {"agree": 1, "disagree": 0}, "mean_difference": -0.145, "mean_absolute_difference_as_percent_of_the_mean_size": 96.7, "mean_absolute_difference_in_changes_between_members_as_percent_of_their_mean_size": 10.0}, "ωB97M-V against r²SCAN+rVV10": {"on_each_member's_sign": {"agree": 2, "disagree": 0}, "on_each_pair's_order": {"agree": 1, "disagree": 0}, "mean_difference": 0.05, "mean_absolute_difference_as_percent_of_the_mean_size": 33.3, "mean_absolute_difference_in_changes_between_members_as_percent_of_their_mean_size": 0.0}, "RPBE against r²SCAN+rVV10": {"on_each_member's_sign": {"agree": 1, "disagree": 1}, "on_each_pair's_order": {"agree": 1, "disagree": 0}, "mean_difference": -0.425, "mean_absolute_difference_as_percent_of_the_mean_size": 283.3, "mean_absolute_difference_in_changes_between_members_as_percent_of_their_mean_size": 63.3}}}]}